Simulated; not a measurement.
{"film": "amorphous In–Ga–Zn oxide (In:Ga:Zn = 3:2:1)", "defect": "none", "method": "Plane-wave PAW DFT in VASP 6.6.1, with the potentials In_d, Ga_d_GW, Zn, O and H, at 450 eV, in a periodic amorphous cell of about 72 metal atoms, made self-consistent at the one k-point (¼, ¼, ¼). Each run begins with a rough one in PBEsol, which in a charged cell gives a BRMIX warning, as it starts from neutral atoms. Every run is a single point at a structure that r²SCAN relaxed in our DFT code, in a cell that a learned potential had quenched. The O K edge is the absorption of X-rays by one O's 1s electron, in the dipole approximation, as the mean of three polarisations. The cell is made self-consistent, without spin, with a whole 1s electron or half of one taken from that O and from the cell, in the meta-GGA r²SCAN or LAK. With that density held, the empty levels are found at four special k-points. A line's energy is its level, plus the cost in total energy of the whole hole in the same functional, plus one constant for each method, which puts crystalline ZnO's highest peak at 537.6 eV, the median of seven published spectra, which span 1.1 eV. Lines are Gaussians, 1 eV wide at half height, and there are no vibrations or excitations of a second electron. Everything is for 528 to 548 eV. The edge is where the cross-section first reaches 0.25 Mb, the mean energy is weighted by it, and a peak is a maximum that stands out by 3% of the highest. An initial-state shift is the depth of r²SCAN's 1s level with no hole, less the mean in the perfect cell. The O were drawn at random. In, Ga and Zn count as bonded to O within 2.65, 2.35 and 2.5 Å, and to H within 2.45, 2.2 and 2.25, and H to O within 1.3.", "film's_making": "The film is modelled by 8 cubic, periodic and stoichiometric cells of 174 atoms, with no surface and no hydrogen of their own. A learned potential cooled each from a melt, at 10 K/ps from 1,900 to 700 K, at no pressure. r²SCAN relaxed the cells to zero pressure, though a cube keeps a shear stress of about 1 GPa, and aged them: it put a vacancy (neutral, and +2) or a proton at each O, or a hydride beside each metal atom, relaxed, undid that and relaxed again, and kept any form that was over 0.04 eV lower with no O–O or metal–metal bond. A wider search can still find lower ones. A sputtered or ALD film isn't made so, and its structure may differ.", "known_errors": "At three sites in r²SCAN with a whole hole, a 3×3×3 mesh in place of the four k-points changed the cross-section by 1% on average, and moved the edge and peaks by at most 0.1 eV, though a faint peak can come or go. No larger cell was tried, and no second code has repeated a spectrum.", "lab_check": "Six measured peaks of crystalline β-Ga₂O₃, In₂O₃ and Mg(OH)₂ were compared with our nearest ones. On the scale that we had fixed beforehand, from the highest peaks of ZnO and MgO, r²SCAN's with a whole hole were 1.0 eV off on average, or 30% of the peaks' spacing, which misses our bar of 15%. That matched different peaks of MgO, so after seeing the spectra we set the scale here on ZnO alone. On it the miss is 0.5 eV (15%) with a whole hole in either functional, which is no fresh test. Half a hole does as well on the oxides, but gives no separate first peak in the hydroxide. The heights weren't checked, and we found no measured spectrum of a film like these or of a defect.", "series": "O K edges: perfect cells of amorphous In–Ga–Zn oxide (In:Ga:Zn = 3:2:1)", "cell": {"name": "cell 7", "atoms": "In36 Ga24 Zn12 O102", "side_Å": 13.07, "film's_density_g/cm³": 6.15}, "atoms": [{"O": "atom 110", "neighbours_(and_how_many_O_each_metal_has)": "Ga at 1.87 Å (5 O), In at 2.11 Å (6 O), In at 2.12 Å (6 O)", "initial-state_shift_in_r²SCAN_eV": -0.39, "cross-section_in_Mb_at_every_0.5_eV_from_528_eV": {"r²SCAN, whole hole": "0.00 0.00 0.00 0.00 0.00 0.02 0.06 0.15 0.27 0.39 0.57 0.80 1.12 1.16 0.74 0.52 0.58 0.66 0.74 0.88 1.00 1.03 0.88 0.69 0.58 0.48 0.40 0.37 0.38 0.37 0.34 0.31 0.31 0.30 0.27 0.26 0.28 0.32 0.34 0.36 0.39"}, "peaks_in_eV_(and_Mb)": {"r²SCAN, whole hole": "534.3 (1.22), 538.3 (1.04)", "r²SCAN, half a hole": "534.4 (1.20), 538.4 (1.28)", "LAK, whole hole": "534.3 (1.19), 538.3 (0.97)"}, "edge_eV": {"r²SCAN, whole hole": 531.93, "r²SCAN, half a hole": 532.02, "LAK, whole hole": 531.95}, "mean_energy_eV": {"r²SCAN, whole hole": 538.44, "r²SCAN, half a hole": 538.77, "LAK, whole hole": 538.42}}, {"O": "atom 97", "neighbours_(and_how_many_O_each_metal_has)": "Ga at 1.93 Å (5 O), Ga at 1.95 Å (5 O), In at 2.27 Å (6 O), In at 2.47 Å (6 O)", "initial-state_shift_in_r²SCAN_eV": 0.15, "cross-section_in_Mb_at_every_0.5_eV_from_528_eV": {"r²SCAN, whole hole": "0.00 0.00 0.00 0.00 0.00 0.01 0.03 0.12 0.33 0.60 0.87 1.07 1.07 0.89 0.70 0.57 0.50 0.47 0.49 0.56 0.67 0.70 0.66 0.67 0.73 0.73 0.77 0.88 0.89 0.77 0.58 0.44 0.38 0.33 0.29 0.26 0.23 0.22 0.21 0.21 0.22"}, "peaks_in_eV_(and_Mb)": {"r²SCAN, whole hole": "533.7 (1.10), 538.4 (0.71), 541.8 (0.90)", "r²SCAN, half a hole": "533.6 (1.01), 538.1 (0.74), 542.0 (1.18)", "LAK, whole hole": "533.7 (1.05), 538.4 (0.68), 541.9 (0.87)"}, "edge_eV": {"r²SCAN, whole hole": 531.84, "r²SCAN, half a hole": 531.69, "LAK, whole hole": 531.81}, "mean_energy_eV": {"r²SCAN, whole hole": 538.59, "r²SCAN, half a hole": 538.88, "LAK, whole hole": 538.6}}, {"O": "atom 102", "neighbours_(and_how_many_O_each_metal_has)": "Ga at 1.91 Å (5 O), In at 2.12 Å (6 O), In at 2.22 Å (6 O), In at 2.45 Å (6 O)", "initial-state_shift_in_r²SCAN_eV": -0.12, "cross-section_in_Mb_at_every_0.5_eV_from_528_eV": {"r²SCAN, whole hole": "0.00 0.00 0.00 0.00 0.01 0.02 0.08 0.22 0.47 0.71 0.85 0.80 0.64 0.59 0.64 0.71 0.69 0.67 0.64 0.66 0.70 0.67 0.68 0.67 0.65 0.62 0.61 0.60 0.58 0.55 0.50 0.45 0.42 0.42 0.40 0.37 0.34 0.33 0.33 0.34 0.32"}, "peaks_in_eV_(and_Mb)": {"r²SCAN, whole hole": "533.1 (0.86), 535.6 (0.71), 538.0 (0.70)", "r²SCAN, half a hole": "533.0 (0.88), 536.0 (0.82), 537.5 (0.75), 539.3 (0.83)", "LAK, whole hole": "533.1 (0.82), 535.5 (0.69), 537.9 (0.70)"}, "edge_eV": {"r²SCAN, whole hole": 531.56, "r²SCAN, half a hole": 531.33, "LAK, whole hole": 531.54}, "mean_energy_eV": {"r²SCAN, whole hole": 538.76, "r²SCAN, half a hole": 538.96, "LAK, whole hole": 538.77}}, {"O": "atom 166", "neighbours_(and_how_many_O_each_metal_has)": "Ga at 1.91 Å (4 O), Zn at 2.02 Å (4 O), In at 2.16 Å (6 O), In at 2.37 Å (6 O)", "initial-state_shift_in_r²SCAN_eV": 0.53, "cross-section_in_Mb_at_every_0.5_eV_from_528_eV": {"r²SCAN, whole hole": "0.00 0.00 0.00 0.00 0.00 0.00 0.02 0.08 0.23 0.47 0.85 1.24 1.31 0.93 0.64 0.58 0.64 0.74 0.75 0.70 0.70 0.65 0.58 0.56 0.55 0.53 0.51 0.53 0.54 0.46 0.38 0.37 0.36 0.33 0.30 0.29 0.30 0.32 0.34 0.37 0.39"}, "peaks_in_eV_(and_Mb)": {"r²SCAN, whole hole": "533.8 (1.35), 536.7 (0.76)", "r²SCAN, half a hole": "534.0 (1.30), 536.6 (0.86), 541.7 (0.71)", "LAK, whole hole": "533.7 (1.33), 536.5 (0.71), 541.9 (0.52)"}, "edge_eV": {"r²SCAN, whole hole": 532.05, "r²SCAN, half a hole": 531.95, "LAK, whole hole": 532.01}, "mean_energy_eV": {"r²SCAN, whole hole": 538.45, "r²SCAN, half a hole": 538.66, "LAK, whole hole": 538.43}}, {"O": "atom 147", "neighbours_(and_how_many_O_each_metal_has)": "Zn at 2.00 Å (4 O), In at 2.08 Å (5 O), In at 2.23 Å (6 O), In at 2.27 Å (6 O)", "initial-state_shift_in_r²SCAN_eV": 0.34, "cross-section_in_Mb_at_every_0.5_eV_from_528_eV": {"r²SCAN, whole hole": "0.00 0.00 0.00 0.00 0.00 0.01 0.04 0.13 0.34 0.69 1.13 1.34 1.07 0.78 0.61 0.56 0.59 0.62 0.62 0.65 0.67 0.60 0.58 0.64 0.62 0.49 0.39 0.37 0.37 0.37 0.42 0.45 0.42 0.39 0.34 0.29 0.28 0.31 0.34 0.34 0.36"}, "peaks_in_eV_(and_Mb)": {"r²SCAN, whole hole": "533.4 (1.34), 537.8 (0.68), 539.7 (0.65), 543.4 (0.45)", "r²SCAN, half a hole": "533.4 (1.24), 537.6 (0.82), 539.5 (0.84), 543.0 (0.53)", "LAK, whole hole": "533.4 (1.33), 537.7 (0.65), 539.7 (0.60), 543.3 (0.45)"}, "edge_eV": {"r²SCAN, whole hole": 531.82, "r²SCAN, half a hole": 531.68, "LAK, whole hole": 531.75}, "mean_energy_eV": {"r²SCAN, whole hole": 538.29, "r²SCAN, half a hole": 538.4, "LAK, whole hole": 538.26}}, {"O": "atom 133", "neighbours_(and_how_many_O_each_metal_has)": "Ga at 1.82 Å (4 O), In at 2.11 Å (6 O), In at 2.22 Å (6 O)", "initial-state_shift_in_r²SCAN_eV": 0.08, "cross-section_in_Mb_at_every_0.5_eV_from_528_eV": {"r²SCAN, whole hole": "0.00 0.00 0.00 0.00 0.00 0.01 0.05 0.17 0.38 0.68 1.00 1.04 0.89 0.77 0.68 0.61 0.61 0.63 0.69 0.78 0.74 0.63 0.60 0.61 0.58 0.58 0.56 0.50 0.47 0.41 0.36 0.32 0.31 0.34 0.37 0.39 0.37 0.33 0.30 0.27 0.27"}, "peaks_in_eV_(and_Mb)": {"r²SCAN, whole hole": "533.3 (1.07), 537.6 (0.79), 545.5 (0.39)", "r²SCAN, half a hole": "533.9 (1.02), 537.5 (0.89), 545.1 (0.48)", "LAK, whole hole": "533.2 (1.05), 537.6 (0.77), 545.5 (0.38)"}, "edge_eV": {"r²SCAN, whole hole": 531.73, "r²SCAN, half a hole": 531.64, "LAK, whole hole": 531.66}, "mean_energy_eV": {"r²SCAN, whole hole": 538.38, "r²SCAN, half a hole": 538.64, "LAK, whole hole": 538.34}}, {"O": "atom 77", "neighbours_(and_how_many_O_each_metal_has)": "Ga at 1.83 Å (5 O), In at 2.07 Å (5 O), In at 2.13 Å (6 O)", "initial-state_shift_in_r²SCAN_eV": 0.11, "cross-section_in_Mb_at_every_0.5_eV_from_528_eV": {"r²SCAN, whole hole": "0.00 0.00 0.00 0.00 0.00 0.01 0.05 0.17 0.44 0.68 0.71 0.71 0.74 0.77 0.68 0.56 0.58 0.72 0.81 0.83 0.84 0.80 0.73 0.68 0.63 0.57 0.50 0.45 0.40 0.36 0.34 0.36 0.42 0.45 0.42 0.37 0.34 0.30 0.28 0.30 0.34"}, "peaks_in_eV_(and_Mb)": {"r²SCAN, whole hole": "534.4 (0.77), 537.9 (0.84), 544.4 (0.45)", "r²SCAN, half a hole": "533.2 (0.76), 534.9 (0.68), 537.5 (0.98), 544.3 (0.52)", "LAK, whole hole": "534.3 (0.72), 537.8 (0.82), 544.5 (0.45)"}, "edge_eV": {"r²SCAN, whole hole": 531.67, "r²SCAN, half a hole": 531.51, "LAK, whole hole": 531.59}, "mean_energy_eV": {"r²SCAN, whole hole": 538.61, "r²SCAN, half a hole": 538.85, "LAK, whole hole": 538.59}}, {"O": "atom 138", "neighbours_(and_how_many_O_each_metal_has)": "Ga at 1.84 Å (4 O), Ga at 2.00 Å (5 O), Zn at 2.05 Å (4 O), Zn at 2.18 Å (5 O)", "initial-state_shift_in_r²SCAN_eV": -0.07, "cross-section_in_Mb_at_every_0.5_eV_from_528_eV": {"r²SCAN, whole hole": "0.00 0.00 0.00 0.00 0.00 0.00 0.02 0.05 0.13 0.25 0.37 0.50 0.67 0.91 1.18 1.22 1.01 0.81 0.77 0.81 0.91 0.93 0.85 0.77 0.73 0.68 0.61 0.53 0.52 0.49 0.43 0.39 0.36 0.36 0.36 0.32 0.28 0.27 0.27 0.26 0.27"}, "peaks_in_eV_(and_Mb)": {"r²SCAN, whole hole": "535.3 (1.25), 538.3 (0.94)", "r²SCAN, half a hole": "535.4 (1.17), 538.5 (1.10)", "LAK, whole hole": "535.3 (1.17), 538.3 (0.89)"}, "edge_eV": {"r²SCAN, whole hole": 532.5, "r²SCAN, half a hole": 532.67, "LAK, whole hole": 532.38}, "mean_energy_eV": {"r²SCAN, whole hole": 538.76, "r²SCAN, half a hole": 539.22, "LAK, whole hole": 538.74}}], "mean_spectrum_of_those_atoms": {"cross-section_in_Mb_at_every_0.5_eV_from_528_eV": {"r²SCAN, whole hole": "0.00 0.00 0.00 0.00 0.00 0.01 0.04 0.14 0.32 0.56 0.79 0.94 0.94 0.85 0.73 0.67 0.65 0.67 0.69 0.74 0.78 0.75 0.69 0.66 0.63 0.58 0.54 0.53 0.52 0.47 0.42 0.39 0.37 0.36 0.34 0.32 0.30 0.30 0.30 0.31 0.32", "r²SCAN, half a hole": "0.00 0.00 0.00 0.00 0.01 0.03 0.09 0.19 0.35 0.54 0.74 0.86 0.92 0.91 0.83 0.77 0.74 0.75 0.79 0.85 0.88 0.88 0.86 0.85 0.81 0.76 0.71 0.69 0.67 0.60 0.53 0.49 0.47 0.45 0.41 0.38 0.35 0.35 0.35 0.35 0.36", "LAK, whole hole": "0.00 0.00 0.00 0.00 0.00 0.01 0.05 0.15 0.34 0.57 0.80 0.92 0.90 0.82 0.72 0.65 0.64 0.65 0.66 0.71 0.75 0.71 0.65 0.62 0.60 0.56 0.53 0.51 0.51 0.47 0.42 0.38 0.36 0.36 0.34 0.32 0.30 0.30 0.30 0.30 0.32"}, "peaks_in_eV_(and_Mb)": {"r²SCAN, whole hole": "533.7 (0.95), 538.1 (0.78)", "r²SCAN, half a hole": "534.2 (0.92), 538.2 (0.88)", "LAK, whole hole": "533.6 (0.93), 538.0 (0.75)"}, "edge_eV": {"r²SCAN, whole hole": 531.83, "r²SCAN, half a hole": 531.7, "LAK, whole hole": 531.78}, "mean_energy_eV": {"r²SCAN, whole hole": 538.54, "r²SCAN, half a hole": 538.8, "LAK, whole hole": 538.52}}, "run_times": ["r²SCAN ground state, with core levels and field gradients, in VASP (174 atoms): 1,096 s on 16 vCPUs (Intel Xeon).", "r²SCAN single point with a core hole, and its absorption at that density, in VASP, 8 runs (174 atoms): 2,328 to 3,118 s each on 16 vCPUs (AMD EPYC, Intel Xeon).", "r²SCAN single point with half a core hole, and its absorption at that density, in VASP, 8 runs (174 atoms): 2,101 to 4,729 s each on 16 vCPUs (AMD EPYC, Intel Xeon).", "LAK single point with a core hole, and its absorption at that density, in VASP, 8 runs (174 atoms): 2,450 to 3,092 s each on 16 vCPUs (AMD EPYC, Intel Xeon).", "LAK ground state, with core levels and field gradients, in VASP (174 atoms): 807 s on 16 vCPUs (Intel Xeon)."]}